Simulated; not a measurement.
{"formula": "Ba2In2O5", "space_group": "Ima2", "property": "point defect", "of": {"defect": "O vacancy", "site": ["O", "8c", 0.0081, 0.7459, 0.2488]}, "method": {"name": "r²SCAN supercell at one k-point, searched from several starting structures in PBEsol, corrected for its size, and set against HSE06's band edges", "program": "VASP 6.6.1, with our DFT code for the band edges and the permittivity, and pydefect 0.10.1 for the correction", "known_error": "Seven anion vacancies' levels were 0.6 eV from measured ones on average; formation energies were 0.5 eV off for Schottky and Frenkel pairs, nearly all in halides, and a like calculation of neutral oxygen vacancies was 0.8 eV off."}, "notes": ["The remaining notes are on the crystal's structure and ground state.", "The gap of an oxide of Zn, Cd, In or tetravalent Sn in r²SCAN is often half the real one."], "caution": "Some of these results are doubtful; see the notes after them.", "values": {"host_band_gap_eV": 2.19, "stable_charges": [2, 1, 0], "further_charges_may_be_stable": true, "transition_levels": [{"charges": "+2/+1", "above_valence_band_eV": 1.74, "below_conduction_band_eV": 0.45}, {"charges": "+1/0", "above_valence_band_eV": null, "below_conduction_band_eV": null}], "formation_energy_with_fermi_level_at_valence_band_top_eV": {"+2": -2.55, "+1": -0.81, "0": null}, "formation_energy_with_fermi_level_in_mid_gap_eV": -0.36, "growth_for_these_energies": {"favours_the_defect": "most", "chemical_potentials_from_elements_at_0_K_eV": {"O": -3.17}, "in_equilibrium_with": ["elemental In", "solid Ba₃In₂O₆ from the Materials Project"]}, "opposite_growth": {"chemical_potentials_from_elements_at_0_K_eV": {"O": -1.1}, "in_equilibrium_with": ["O₂ gas at 1000 K and 1 bar"], "adds_to_formation_energy_eV": 2.07}, "unpaired_electrons": {"+2": 0, "+1": 1}, "capture_of_a_carrier": {"charge_before": 1, "captures": "hole", "zero_phonon_line_eV": 1.74, "relaxation_energy_eV": 0.55, "mean_phonon_energy_meV": 45, "huang_rhys_factor": 12.1, "classical_barrier_to_nonradiative_capture_eV": 0.65, "emission_peak_if_radiative_eV": 1.19, "emission_width_at_300_K_eV": 0.44}}, "structure": {"cell": {"a": 16.709, "b": 6.135, "c": 5.983}, "sites": [["Ba", "8c", 0.1089, 0.0153, 0], ["In", "4a", 0, 0, 0.4952], ["In", "4b", 0.25, 0.5633, 0.0263], ["O", "4b", 0.25, 0.6332, 0.3687], ["O", "8c", 0.0081, 0.7459, 0.2488], ["O", "8c", 0.1371, 0.0537, 0.4742]], "relaxed_in": "r²SCAN", "starting_structure": "a calculated one from the Materials Project"}, "ground_state": {"method": "r²SCAN", "program": "our DFT code", "energy_above_hull_meV_per_atom": 1, "magnetic_order": "none"}, "notes_on_the_results": {"notes": ["Charges from +2 to 0 were calculated, in a supercell of 90 atoms whose images lie 12.6 Å apart. There, at one mean-value k-point, away from Γ, VASP relaxed eight defect structures with PBEsol, and then, with r²SCAN, the best at each charge that the defect held. A relaxation stops, often at its first step in the second functional, once it is predicted to gain under 4 meV more in the first or 8 meV in the second, and that gain is counted. One that runs out of steps may have up to 50 meV left. The size correction (after Kumagai and Oba) uses a static permittivity of 13.0 to 16.7 by axis. Of three sites it is on the one that is lowest at a charge of +2, by 0.71 and 1.26 eV in PBEsol. Its other charges were started only there, and on another site its levels may differ.", "Aligned by the mean electrostatic potential, HSE06's valence-band top lies 0.57 eV below r²SCAN's, and its conduction-band bottom 0.23 eV above r²SCAN's, whose gap is 1.38 eV with the supercell's settings. Unless it is said below, a deep level stays put while those edges move, so its depth changes by that edge's shift.", "The level (+1/0) isn't given: a further electron may well be held like the one before it, but this method can't show how deeply. It isn't known whether the defect can turn negative.", "At a charge of +2, its 2 nearest In (at first 2.15 Å away) move about 0.15 Å outwards. At a charge of +1, with one unpaired electron and 35% of the atoms' spin on two In and two O, its 2 nearest In (at first 2.15 Å away) move about 0.05 Å outwards.", "These energies put the crystal 1 meV per atom above its competing phases of other formulas, which is within the functional's error, so it is taken as level with them, which narrows the chemical potentials' range or fixes them.", "At a charge of +1 the defect can capture a hole from the valence-band top, which frees 1.74 eV. The atoms then move, by 2.4 amu^½ Å in mass-weighted distance, and give 0.55 eV to phonons, so the emission peaks at 1.19 eV. Of that relaxation, 0.26 eV is the correction for the cell's size, mostly for the ions' polarisation beyond it. The motion and its forces are only those within the cell. By the forces that set off that motion, the phonons' mean energy is 45 meV, and so the Huang–Rhys factor is 12. That makes the band 0.37 eV wide at half its height in the cold, and 0.44 eV at 300 K. The two states' parabolas cross 0.65 eV up, which is the classical barrier to capture without light. Any error in HSE06's gap passes into these energies. Stiff modes rule the phonons' mean energy, so the Huang–Rhys factor is a lower bound. In our tests in GaN, this method's emission peaks were 0.15 to 0.9 eV too low.", "These further numbers aren't settled. By r²SCAN's own states, at +2, +1 and 0, (+1/0) lies 0.27 eV inside the conduction band. A carrier in a wide orbital is counted from its band edge there, and moves with it from r²SCAN to HSE06. The energy of so spread an electron depends on the cell. At its one k-point, the perfect crystal's lowest empty level lies 0.55 eV above the conduction-band bottom.", "These numbers aren't settled, and are only for information. With the Fermi level at the valence-band top, the formation energy came out at 1.36 eV or less at a charge of 0. A bound isn't a run's energy, but that of the next charge with a weakly bound carrier added.", "O₂ is taken as no richer than at 1000 K and 1 bar, and all else is at 0 K. With the Fermi level less than 1.27 eV above the valence-band top its energy is below zero, so it would form until it had pushed the Fermi level back.", "The remaining notes are on the crystal's structure and ground state.", "Learned potentials relaxed some other structures of this formula and put them higher, and DFT didn't calculate them, so one may still be lower."]}, "run_times": {"this_property": ["Our DFT code, r²SCAN single point (18 atoms, 32 k-points): 19 s on 4 vCPUs (Intel Xeon Platinum 8375C).", "Our DFT code, HSE06 single point (18 atoms, 64 k-points): 1.8 min on 16 vCPUs (AMD EPYC).", "Our DFT code, r²SCAN single point with band energies (18 atoms, 64 k-points, bands at 4 k-points): 21 s on 4 vCPUs (AMD EPYC).", "Our DFT code, r²SCAN DFPT Γ-point phonons, permittivity and Born charges with their ground state (18 atoms, 72 k-points, further k-points of its own for the field's response): 2.1 min on 16 vCPUs (Intel Xeon).", "pydefect, finite-size charge corrections, 9 runs: 2 s each on 4 vCPUs (AMD EPYC), summing to 18 s.", "Its runs, timed or not, include those on the perfect crystal, and any on an element, but not those behind its hull of competing phases."]}}